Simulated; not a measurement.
{"formula": "InNb3(PO4)6", "space_group": "R3", "property": "electronic permittivity and Born charges", "method": {"name": "HSE06 perturbation theory, with the ions held, on the structure from r²SCAN", "program": "dft", "known_error": "In our tests of HSE06 on 19 crystals without moments, the electronic permittivity was typically 2% from the measured one, and at worst 35% too low."}, "notes": ["The indices and the reflectance, at normal incidence, hold well below the gap and above the vibrations, and the polarisability is by Clausius and Mossotti's relation. A single permittivity is a mean over directions, and the single index and the reflectance follow from the mean electronic permittivity. The principal indices are listed lowest first, and the birefringence is their spread.", "Tensors have x along a and y in the plane of a and b, and a Born tensor is that of the atom at its site's listed position, with a row for each direction of the field. An element's sites are numbered in the structure's order.", "The structure's stability wasn't tested in HSE06.", "The remaining notes are on the crystal's structure and ground state.", "In a wide-gap oxide of Ti, V, Nb, Ta, Mo or W, the gap in r²SCAN is typically 0 to 15% below the measured edge of absorption, by our tests."], "values": {"electronic_permittivity": 3.06, "refractive_index": 1.75, "principal_refractive_indices": [1.73, 1.759, 1.759], "birefringence": 0.03, "reflectance_below_the_gap": 0.074, "electronic_polarisability_Å3_per_formula_unit": 47.4, "electronic_permittivity_tensor": [[3.09, 0, 0], [0, 3.09, 0], [0, 0, 2.99]], "born_charges_e": [{"site": "In", "mean": 3.84, "tensor": [[3.88, 0.2, 0], [-0.2, 3.88, 0], [0, 0, 3.74]]}, {"site": "Nb1", "mean": 7.08, "tensor": [[7.29, 0.26, 0], [-0.26, 7.29, 0], [0, 0, 6.65]]}, {"site": "Nb2", "mean": 6.88, "tensor": [[7.02, 0.2, 0], [-0.2, 7.02, 0], [0, 0, 6.61]]}, {"site": "Nb3", "mean": 7.06, "tensor": [[6.9, 0.56, 0], [-0.56, 6.9, 0], [0, 0, 7.36]]}, {"site": "P1", "mean": 4.71, "tensor": [[4.94, -0.43, 0.19], [0.23, 4.98, 1.05], [1.29, 1.04, 4.2]]}, {"site": "P2", "mean": 4.61, "tensor": [[3.76, -0.11, -0.22], [0.55, 5.47, 0.26], [-0.62, 1.12, 4.6]]}, {"site": "O1", "mean": -2.39, "tensor": [[-1.62, 1.24, 0.67], [1.16, -3.83, -1.22], [0.88, -1.56, -1.73]]}, {"site": "O2", "mean": -2.44, "tensor": [[-1.33, 0.84, 0.46], [1.22, -4.21, -1.46], [0.68, -1.51, -1.78]]}, {"site": "O3", "mean": -2.47, "tensor": [[-2.33, 1.56, -0.94], [1.67, -3.2, 1.2], [-1.23, 1.69, -1.89]]}, {"site": "O4", "mean": -1.75, "tensor": [[-1.35, 0.31, -0.34], [0.15, -1.89, 0.57], [-0.36, 0.56, -2.02]]}, {"site": "O5", "mean": -2.21, "tensor": [[-1.31, -0.61, 0.72], [-0.84, -2.68, 1.6], [0.83, 1.22, -2.65]]}, {"site": "O6", "mean": -2.28, "tensor": [[-3.16, -0.01, -2.06], [-0.09, -1.11, 0.02], [-1.55, 0.16, -2.58]]}, {"site": "O7", "mean": -1.79, "tensor": [[-1.47, -0.41, -0.2], [-0.64, -2.53, -0.43], [-0.48, -0.65, -1.38]]}, {"site": "O8", "mean": -2.25, "tensor": [[-1.3, -0.56, -0.59], [-0.77, -2.56, -1.54], [-0.8, -1.61, -2.89]]}]}, "structure": {"cell": {"a": 8.691, "c": 22.374}, "sites": [["In", "3a", 0, 0, 0.0006], ["Nb", "3a", 0, 0, 0.2186], ["Nb", "3a", 0, 0, 0.5009], ["Nb", "3a", 0, 0, 0.7171], ["P", "9b", 0.0019, 0.7181, 0.1087], ["P", "9b", 0.0557, 0.3835, 0.2763], ["O", "9b", 0.0058, 0.8136, 0.4545], ["O", "9b", 0.0174, 0.1902, 0.2689], ["O", "9b", 0.0531, 0.8432, 0.7647], ["O", "9b", 0.0616, 0.8389, 0.0558], ["O", "9b", 0.1588, 0.4811, 0.2199], ["O", "9b", 0.1594, 0.6874, 0.8322], ["O", "9b", 0.1704, 0.4431, 0.6143], ["O", "9b", 0.1803, 0.4631, 0.3307]], "relaxed_in": "r²SCAN", "starting_structure": "a guess, made by putting other elements into another crystal's structure, and relaxing or resizing it with learned potentials"}, "ground_state": {"method": "r²SCAN", "program": "dft", "energy_above_hull_meV_per_atom": 0, "magnetic_order": "none"}, "run_times": {"this_property": ["HSE06 single point (34 atoms, 9 k-points): 45 s on 16 vCPUs (Intel Xeon).", "HSE06 DFPT permittivity and Born charges with their ground state (34 atoms, 9 k-points, further k-points of its own for the field's response): 1.9 min on 32 vCPUs (Intel Xeon).", "Together these used 72 vCPU-minutes."]}}